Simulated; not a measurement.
{"formula": "Ti4Co2Ga5", "space_group": "P2/m", "property": "magnetic ground state among collinear orders", "method": {"name": "r²SCAN", "program": "dft", "known_error": "On metals of V to Ni other than oxides and halides in our tests, it told rightly whether a magnet has a net moment or is an antiferromagnet in 82 of 96, made strong magnets' net moments 14% too large on average, and gave moments to 13 of 22 that have no magnetic order. Its competing phases and elements may have used any of our builds. Put on one zero, their energies agreed within 0.13 meV per atom in nine of ten, but about one magnetic run in fifty ended in another state."}, "notes": ["The moments are spins alone, and a site's is that within a sphere whose radius is about 0.4 of its atom's shortest bond.", "A label such as Ti1 counts that element's sites, in the structure's order.", "r²SCAN puts the magnetic metals Cr, Fe and Co too low in energy beside many of their compounds, so one that has been made can seem unstable, most of all where that element is among its competing phases.", "Plain r²SCAN's moments in the antiferromagnetic metals that we tested were about right where the measured ones are large, but 1 to 2 μB too high where those are about 2 μB or less. Plain r²SCAN also gives moments, small or large, to many metals that have no magnetic order."], "caution": "Some of these results are doubtful; see the notes after them.", "values": {"magnetic_order": "antiferromagnetic", "kind_of_order_is_decided_in_this_method": true, "net_moment_μB_per_formula_unit": 0.0, "site_moments_μB": {"Ti1": [0.04, -0.04], "Ti2": [0.08, -0.08], "Co": [0.79, -0.79]}, "list_of_orders": [{"order": "the ground state's order (spins opposed in all of the Co–Co pairs at 2.48 Å, none at 6.15 Å and none at 6.27 Å)", "energy_meV_per_magnetic_atom": -15.4}, {"order": "spins opposed in all of the Co–Co pairs at 2.48 Å, none at 6.15 Å and all at 6.27 Å", "energy_meV_per_magnetic_atom": -11.6}, {"order": "spins opposed in all of the Co–Co pairs at 2.48 Å, all at 6.15 Å and all at 6.27 Å", "energy_meV_per_magnetic_atom": -10.5}, {"order": "spins opposed in all of the Co–Co pairs at 2.48 Å, all at 6.15 Å and none at 6.27 Å", "energy_meV_per_magnetic_atom": -10.5}, {"order": "parallel spins (0.6 μB on Co)", "energy_meV_per_magnetic_atom": 0}]}, "structure": {"cell": {"a": 6.665, "b": 2.948, "c": 8.34, "beta": 94.5}, "sites": [["Ti", "2m", 0.2758, 0, 0.5597], ["Ti", "2m", 0.3219, 0, 0.1372], ["Co", "2n", 0.4246, 0.5, 0.3597], ["Ga", "1b", 0, 0.5, 0], ["Ga", "2n", 0.046, 0.5, 0.3217], ["Ga", "2n", 0.3309, 0.5, 0.8515]], "relaxed_in": "r²SCAN", "starting_structure": "a calculated one from the Open Quantum Materials Database"}, "ground_state": {"method": "r²SCAN", "program": "dft", "energy_above_hull_meV_per_atom": 63}, "notes_on_the_results": {"notes": ["By their coarse meshes of k-points, the list's energies can be several meV off.", "Spins are opposed in all of the Co–Co pairs at 2.47 Å and in none at 2.95 Å. The spins form (101) layers 2.2 to 2.8 Å apart, two up and two down.", "This is the lowest state found from 17 collinear starts. The list's distances and energies, per Co, are from rougher runs with fewer k-points, on the structure relaxed from parallel spins. With the two compared states relaxed and with the full k-points, this state lies 14.0 meV per Co below parallel spins. The list leaves out further states, from −0.5 up."]}}